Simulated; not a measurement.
{"formula": "V6SnSb", "space_group": "Pm-3", "property": "electron–phonon coupling and superconductivity", "method": {"name": "Harmonic phonons and their coupling to the electrons by linear response in PBEsol, with spin–orbit coupling, and then the isotropic Eliashberg equations, with an assumed μ* of 0.13, the conventional value (arXiv:cond-mat/9604124), which we take at the phonons' root mean square energy", "program": "dft", "known_error": "In our tests on 11 heavy superconductors it gave 0.4 to 3.4 times the measured transition temperatures, and typically 0.8 times."}, "notes": ["The mesh of phonons stands for a supercell 15 Å wide. The electrons' smearing of 0.4 eV, with which the phonons were calculated, can hide a weak charge-density wave. For the sums over the Fermi surface, the phonons and their coupling were interpolated onto a much denser mesh.", "Spin fluctuations are left out, and if they are strong here they would lower the transition, or remove it.", "In our test, V and two compounds of Ni got three to five times their measured transitions, and other crystals that are rich in V, Cr or Ni may too.", "Our own script gets the gap at 0 K, which is Δ and not 2Δ, from the isotropic transition by Mitrović's fit, the coherence length from that gap, and the penetration depth from λ and the plasma energy, as means over directions for a crystal without defects.", "It's in PBEsol since we don't run r²SCAN's linear response with spin–orbit coupling."], "caution": "Some of these results are doubtful; see the notes after them.", "values": {"electron_phonon_coupling_lambda": 0.62, "lambda_by_the_element_that_moves": {"V": 0.44, "Sn": 0.08, "Sb": 0.1}, "three_lowest_branches_share_of_lambda_percent": 33, "most_strongly_coupled_share_of_the_zone_that_gives_half_of_lambda_percent": 28, "superconducting_temperature_K": 3.2, "superconducting_temperature_at_other_mu_star_K": {"0.10": 4.7, "0.16": 2.0}, "superconducting_temperature_anisotropic_K": 4.5, "superconducting_temperature_by_mcmillans_formula_K": 3.7, "superconducting_temperature_by_allen_and_dynes_formula_K": 3.8, "superconducting_gap_meV": 0.49, "gap_spread_percent": 69, "london_penetration_depth_nm": 89, "coherence_length_nm": 62, "sommerfeld_coefficient_with_phonon_enhancement_mJ_per_K2_per_mol_of_formula_units": 25, "states_of_both_spins_at_fermi_level_per_eV_per_atom": 0.82, "plasma_energy_eV": 2.8, "root_mean_square_fermi_speed_1e6_m_per_s": 0.23, "coupling_weighted_logarithmic_mean_phonon_energy_meV": 18, "coupling_weighted_root_mean_square_phonon_energy_meV": 23, "lambda_times_mean_square_phonon_energy_meV2": 320, "phonon_energy_below_which_half_of_lambda_lies_meV": 26, "highest_phonon_energy_meV": 34}, "structure": {"cell": {"a": 4.92}, "sites": [["V", "6f", 0.2534, 0, 0.5], ["Sn", "1a", 0, 0, 0], ["Sb", "1b", 0.5, 0.5, 0.5]], "relaxed_in": "r²SCAN", "starting_structure": "a calculated one from the Open Quantum Materials Database"}, "ground_state": {"method": "r²SCAN", "program": "dft", "energy_above_hull_meV_per_atom": 16, "magnetic_order": "none"}, "notes_on_the_results": {"notes": ["The values aren't for the structure given, but for the one to which it relaxes again in PBEsol without spin–orbit coupling, where its volume is 2.1% smaller.", "The density of states is averaged over much less than 0.1 eV, and a mean over that range differs from it.", "The anisotropic transition temperature is from equations that let the gap vary over the Fermi surface, and follow the density of states away from the Fermi level. At a quarter of that temperature, the middle 90% of the states at the Fermi level have gaps of 0.48 to 0.92 meV, a spread of 69% of their mean.", "With an eighth of the points on the mesh for the Fermi surface, λ comes out 2% lower, and the transition 0.2 K lower. The full mesh's density of states is within 3% of the converged one. The phonons' own mesh wasn't refined. The phonons were calculated directly at none of the wavevectors that would double the primitive cell, so an instability there could be missed."]}, "run_times": {"this_property": ["PBEsol single point, 2 runs (8 atoms): 7 s (5×5×5 k-mesh) and 14 s (686 k-points) on 4 vCPUs (Intel Xeon).", "PBEsol relaxation (8 atoms, 432 k-points, 6 steps): 9 s on 4 vCPUs (Intel Xeon).", "PBEsol+SOC DFPT electron–phonon coupling with its ground state, Boltzmann resistivity and Eliashberg equations (8 atoms, 6×6×6 k-mesh, 3×3×3 q-mesh, 18×18×18 fine k- and q-mesh): 32 min on 60 vCPUs (Intel Xeon).", "Together these used 32 vCPU-hours."]}}